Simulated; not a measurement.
{"formula": "Ca3PN", "space_group": "Pm-3m", "property": "Seebeck coefficient against doping and temperature", "of": {"carriers": "holes"}, "method": {"name": "Boltzmann equation at a constant relaxation time, on HSE06's bands with spin–orbit coupling, as our own script fitted them to its levels and r²SCAN's", "program": "The DFT code and BoltzTraP2 26.3.1"}, "notes": ["BoltzTraP2 interpolated the bands from 56 k-points that symmetry leaves distinct, and misses further points near the edges by about 1 meV.", "Each mass is that of one parabolic band with as many holes and the same conductivity or Seebeck coefficient.", "While one sign of carrier conducts, the coefficient depends on how the relaxation time changes with energy, and not on its length. The second set of values has scattering in proportion to the density of states, which in doped crystals missed measurements by more, nearly always falling short, and sometimes had the wrong sign.", "The highest power factor is sought among the dopings of 10¹⁷ to 10²¹ per cm³ that give the coefficient the carriers' own sign, and leave the Fermi level within 0.5 eV of the gap.", "Doping only moves the Fermi level in the static crystal's bands, which is crude at 10²¹ per cm³. Phonon drag and polarons are left out, and whether the crystal can be so doped or so heated isn't calculated.", "The remaining notes are on the crystal's structure and ground state.", "A real form can lie above another if it is made at high pressure or temperature. DFT can also misrank two forms, as r²SCAN puts rutile above anatase, and hcp Co above bcc.", "The gap in r²SCAN is typically 20 to 30% too narrow, by our tests."], "caution": "Some of these results are doubtful; see the notes after them.", "structure": {"cell": {"a": 4.699}, "sites": [["Ca", "3c", 0, 0.5, 0.5], ["P", "1a", 0, 0, 0], ["N", "1b", 0.5, 0.5, 0.5]], "relaxed_in": "r²SCAN", "starting_structure": "a calculated one from the Materials Project"}, "values": {"net_doping_per_cm3": [1e+18, 1e+19, 1e+20, 1e+21], "seebeck_coefficient_microvolt_per_K": {"300 K": [453, 263, 108, 29], "600 K": [559, 363, 180, 59], "900 K": [619, 422, 232, 87]}, "seebeck_coefficient_with_scattering_by_density_of_states_microvolt_per_K": {"300 K": [374, 190, 65, 8], "600 K": [486, 292, 122, 19], "900 K": [547, 350, 166, 34]}, "conductivity_over_relaxation_time_1e18_per_ohm_m_s": {"300 K": [0.062, 0.62, 5.8, 44], "600 K": [0.058, 0.57, 5.5, 43], "900 K": [0.053, 0.53, 5.1, 41]}, "undoped_seebeck_coefficient_microvolt_per_K": {"900 K": -77}, "undoped_seebeck_coefficient_with_scattering_by_density_of_states_microvolt_per_K": {"900 K": -238}, "undoped_conductivity_over_relaxation_time_1e18_per_ohm_m_s": {"900 K": 0.0003}, "undoped_carriers_of_each_sign_per_cm3": {"900 K": 2600000000000000.0}, "fermi_level_below_the_valence_band_top_eV": {"300 K": [-0.07, 0.0, 0.1, 0.37], "600 K": [-0.2, -0.08, 0.07, 0.36], "900 K": [-0.35, -0.17, 0.02, 0.34]}, "conductivity_mass_in_electron_masses": {"300 K": [0.45, 0.46, 0.48, 0.65], "600 K": [0.49, 0.49, 0.51, 0.66], "900 K": [0.53, 0.53, 0.55, 0.69]}, "seebeck_mass_in_electron_masses": {"300 K": [0.73, 0.76, 0.85, 0.97], "600 K": [0.83, 0.84, 0.87, 1.0], "900 K": [0.88, 0.89, 0.91, 1.0]}, "highest_power_factor_over_relaxation_time_1e10_W_per_m_K2_s": {"300 K": 6.8, "600 K": 19, "900 K": 34}, "doping_at_that_power_factor_per_cm3": {"300 K": 8e+19, "600 K": 2e+20, "900 K": 4e+20}, "seebeck_coefficient_at_that_power_factor_microvolt_per_K": {"300 K": 119, "600 K": 132, "900 K": 135}, "gap_of_these_bands_eV": 1.61}, "ground_state": {"method": "r²SCAN", "program": "dft", "energy_above_hull_meV_per_atom": 28, "magnetic_order": "none"}, "notes_on_the_results": {"notes": ["The bands are r²SCAN's, corrected by a fit to HSE06's own levels at 41 k-points. Near the edges the fit misses a point that is left out of it by about 8 meV, on average.", "The bands have a gap of 1.61 eV, against a gap of 1.13 eV in r²SCAN with spin–orbit coupling.", "Within 0.3 eV of their top, the valence bands have maxima at Γ (one valley, shared by 2 bands) and at Γ (one valley, 0.04 eV lower).", "The undoped values hang on the gap, and the coefficient above all on the assumption that electrons and holes have the same relaxation time. At 900 K they hold only for a perfect crystal, since a real one's defects can outnumber so few carriers. At 900 K the coefficient can be tens of μV/K off, since the sums count no state over 18 kT from the Fermi level. At 300 and 600 K the gap is too wide for the sums to give them.", "The remaining notes are on the crystal's structure and ground state.", "The crystal lies 28 meV per atom above another structure of this formula, one built by analogy with a form of Ca₃AsN, in space group Pnma."], "on_the_method": {"known_error": "In our only tests with gaps over 1 eV in r²SCAN, on three oxides and TiCoSb, whose gaps reach 2.2 eV, it fell short of all 14 measured coefficients, typically by a third."}}, "run_times": {"this_property": ["r²SCAN+SOC single point with band energies, 4 runs (5 atoms, 5×5×5 k-mesh): from 9 s (bands at 10 k-points) to 17 s (bands at 31 k-points) on 4 vCPUs (AMD EPYC), summing to 53 s.", "Gaussian-process model of a hybrid's correction to the bands, 3 runs: 1 s each on 4 vCPUs (AMD EPYC), summing to 3 s.", "HSE06+SOC single point with band energies, 2 runs (5 atoms, 5×5×5 k-mesh, light settings): 50 s (bands at 11 k-points) and 67 s (bands at 20 k-points) on 16 vCPUs (AMD EPYC).", "BoltzTraP2, band interpolation and Boltzmann transport (5 atoms, 9 bands, 56 irreducible k-points): 4 s on 4 vCPUs (AMD EPYC).", "BoltzTraP2, band interpolation and search for valleys (5 atoms, 9 bands, 56 irreducible k-points): 3 s on 4 vCPUs (AMD EPYC).", "Together these used 35 vCPU-minutes."]}}